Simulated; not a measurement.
{"formula": "AgAlTeS", "space_group": "Cc", "property": "Seebeck coefficient against doping and temperature", "of": {"carriers": "holes"}, "method": {"name": "Boltzmann equation at a constant relaxation time, on HSE06's bands with spin–orbit coupling, as our own script fitted them to its levels and r²SCAN's", "program": "The DFT code and BoltzTraP2 26.3.1", "known_error": "In our only tests with gaps over 1 eV in r²SCAN, on three oxides and TiCoSb, whose gaps reach 2.2 eV, it fell short of all 14 measured coefficients, typically by a third."}, "notes": ["BoltzTraP2 interpolated the bands from 421 k-points that symmetry leaves distinct, and misses further points near the edges by about 1 meV.", "Each mass is that of one parabolic band with as many holes and the same conductivity or Seebeck coefficient.", "The values without an axis are for grains of all orientations side by side. In so low a symmetry the axes are the conductivity's principal ones, which are found anew at each doping and temperature.", "While one sign of carrier conducts, the coefficient depends on how the relaxation time changes with energy, and not on its length. The second set of values has scattering in proportion to the density of states, which in doped crystals missed measurements by more, nearly always falling short, and sometimes had the wrong sign.", "The highest power factor is sought among the dopings of 10¹⁷ to 10²¹ per cm³ that give the coefficient the carriers' own sign, and leave the Fermi level within 0.5 eV of the gap.", "Doping only moves the Fermi level in the static crystal's bands, which is crude at 10²¹ per cm³. Phonon drag and polarons are left out, and whether the crystal can be so doped or so heated isn't calculated.", "The remaining notes are on the crystal's structure and ground state.", "r²SCAN+rVV10 puts Cu's and Ag's filled d levels too high, so such a compound's gap is typically 0.6 to 1.1 eV too narrow, and can close."], "values": {"net_doping_per_cm3": [1e+18, 1e+19, 1e+20, 1e+21], "seebeck_coefficient_microvolt_per_K": {"300 K": [498, 311, 183, 96], "600 K": [690, 493, 305, 142], "900 K": [752, 554, 358, 170]}, "seebeck_coefficient_with_scattering_by_density_of_states_microvolt_per_K": {"300 K": [373, 183, 30, -9], "600 K": [533, 336, 149, 21], "900 K": [624, 426, 232, 70]}, "seebeck_coefficient_by_axis_microvolt_per_K": {"best conducting": {"300 K": [476, 288, 151, 97], "600 K": [656, 459, 275, 150], "900 K": [745, 547, 354, 179]}, "second": {"300 K": [509, 322, 253, 87], "600 K": [737, 538, 342, 124], "900 K": [756, 557, 356, 152]}, "third": {"300 K": [567, 384, 196, 106], "600 K": [704, 507, 318, 149], "900 K": [761, 563, 366, 176]}}, "conductivity_over_relaxation_time_1e18_per_ohm_m_s": {"300 K": [0.04, 0.39, 3.1, 19], "600 K": [0.02, 0.2, 1.9, 14], "900 K": [0.013, 0.13, 1.3, 11]}, "conductivity_over_relaxation_time_by_axis_1e18_per_ohm_m_s": {"best conducting": {"300 K": [0.076, 0.72, 5.2, 24], "600 K": [0.029, 0.29, 2.6, 18], "900 K": [0.018, 0.17, 1.7, 14]}, "second": {"300 K": [0.025, 0.24, 2.0, 18], "600 K": [0.017, 0.17, 1.7, 13], "900 K": [0.013, 0.13, 1.3, 10]}, "third": {"300 K": [0.02, 0.2, 2.0, 14], "600 K": [0.014, 0.14, 1.3, 10], "900 K": [0.0097, 0.097, 0.95, 8.2]}}, "fermi_level_below_the_valence_band_top_eV": {"300 K": [-0.07, -0.01, 0.06, 0.16], "600 K": [-0.26, -0.14, -0.02, 0.12], "900 K": [-0.48, -0.3, -0.12, 0.08]}, "conductivity_mass_in_electron_masses": {"300 K": [0.7, 0.73, 0.92, 1.5], "600 K": [1.4, 1.4, 1.5, 2.0], "900 K": [2.1, 2.1, 2.2, 2.6]}, "seebeck_mass_in_electron_masses": {"300 K": [1.0, 1.1, 1.8, 3.4], "600 K": [2.3, 2.3, 2.5, 2.8], "900 K": [2.5, 2.5, 2.5, 2.5]}, "highest_power_factor_over_relaxation_time_1e10_W_per_m_K2_s": {"300 K": 18, "600 K": 29, "900 K": 32}, "doping_at_that_power_factor_per_cm3": {"300 K": 7e+20, "600 K": 7e+20, "900 K": 8e+20}, "seebeck_coefficient_at_that_power_factor_microvolt_per_K": {"300 K": 115, "600 K": 168, "900 K": 188}, "gap_of_these_bands_eV": 2.38}, "structure": {"cell": {"a": 8.503, "b": 8.535, "c": 6.848, "beta": 125.71}, "sites": [["Ag", "4a", 0, 0.1505, 0], ["Al", "4a", 0.0387, 0.3913, 0.498], ["Te", "4a", 0.1625, 0.1333, 0.746], ["S", "4a", 0.1348, 0.3997, 0.2505]], "relaxed_in": "r²SCAN+rVV10", "starting_structure": "a calculated one from the Open Quantum Materials Database"}, "ground_state": {"method": "r²SCAN+rVV10", "program": "dft", "energy_above_hull_meV_per_atom": 61, "magnetic_order": "none"}, "notes_on_the_results": {"notes": ["The bands are r²SCAN's, corrected by a fit to HSE06's own levels at 56 k-points. Near the edges the fit misses a point that is left out of it by about 3 meV, on average.", "The bands have a gap of 2.38 eV, against a gap of 1.93 eV in r²SCAN with spin–orbit coupling.", "Within 0.3 eV of their top, the valence bands have maxima at Γ (one valley), at the zone-boundary point k = (0, 1, 0) (one valley, 0.07 eV lower), at a point near k = (0.64, 0.56, −0.26) (4 valleys, in one spin–orbit branch, 0.12 eV lower) and at a point near k = (0.17, 0.47, 0.24) (4 valleys, in one spin–orbit branch, 0.17 eV lower). Here k is in the reciprocal axes of the conventional cell. Valleys with a barrier of under 15 meV between them count as one. Where the coupling parts the spins, a valley that is named for a point may lie beside it."]}, "run_times": {"this_property": ["r²SCAN single point, 2 runs (8 atoms): 5 s (48 k-points) and 12 s (200 k-points) on 4 vCPUs (AMD EPYC).", "r²SCAN single point with band energies, 2 runs (8 atoms, 48 k-points): 5 s (bands at 5 k-points) and 13 s (bands at 116 k-points) on 4 vCPUs (AMD EPYC).", "r²SCAN+SOC single point with band energies, 8 runs (8 atoms, 48 k-points): from 9 s (bands at 8 k-points) to 31 s (bands at 121 k-points) on 16 vCPUs (AMD EPYC), summing to 2.7 min.", "Gaussian-process model of a hybrid's correction to the bands, 3 runs: 2 to 4 s each on 4 vCPUs (AMD EPYC), summing to 9 s.", "HSE06+SOC single point with band energies, 2 runs (8 atoms, 16 k-points, light settings): 98 s (bands at 20 k-points) and 2.4 min (bands at 28 k-points) on 16 vCPUs (AMD EPYC).", "BoltzTraP2, band interpolation and Boltzmann transport (8 atoms, 12 bands, 421 irreducible k-points): 24 s on 4 vCPUs (AMD EPYC).", "BoltzTraP2, band interpolation and search for valleys (8 atoms, 12 bands, 421 irreducible k-points): 20 s on 4 vCPUs (AMD EPYC).", "Together these used 1.9 vCPU-hours."]}}